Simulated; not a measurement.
{"step": "Si2H6* → SiH3SiH2* + H*", "covered_by": "O*, 12 in the cell, or 8.9 a nm²", "face": "Ru(10-15)", "about": "Part of a network of reactions for the thermal atomic layer deposition of Ru on itself. The slab was cut from the crystal at rev-vdW-DF2's lattice (a = 2.711, c = 4.276 Å), and is 7.2 Å thick, with its lowest 50% of atoms held. It has narrow (0001) terraces, between steps of both close-packed sorts. In rev-vdW-DF2's tests of this slab with Cl, CO and an adatom, a finer k-mesh than the energies' moved an energy of adsorption by up to 0.01 eV (0.6%), a wider cell (where the site was the same) by 0.01 eV (0.6%), and more held layers by 0.13 eV (7.0%), where the percentages are of those energies' mean size.", "method": "Plane-wave PAW DFT in our DFT code. rev-vdW-DF2 made the structures and vibrations, from starts that learned potentials proposed, and r²SCAN+rVV10, optB88-vdW and RPBE are single points on those structures. optB88-vdW is close kin to rev-vdW-DF2, so their agreement shows little. RPBE has no dispersion, so it binds large fragments too weakly, to the slab and to each other. A star marks what is adsorbed. Energies are electronic, with no zero-point energy unless they say so. PET-MAD ran with D3 dispersion. The slab is Ru80, with its lowest 40 atoms held, in a cell of 1.35 nm² by 25 Å, with a dipole correction. Its k-mesh is 2×2 shifted for structures and 3×3 for energies, which are extrapolated from a Gaussian smearing of 0.2 eV. Each energy had a search for lower electronic states. rev-vdW-DF2's also tested for a magnet, and the other methods have spin only where it found one. In a bond or a structure the slab's atoms are marked (s) and the layer's (l), and z is from the slab's highest atom under the layer alone. Atoms count as bonded within 1.22 times the sum of their covalent radii plus 0.1 Å, and hollows of different stacking aren't told apart. Wavenumbers are with the slab held still, so by the reduced mass the stretch of a bond to one of its atoms is too low, by up to about half where that atom is much the lighter. The layer is held still too, so the stretch of a heavy atom's bond to one of its light atoms can be several times too low. The layer's copies are spectators, and whatever the equation names is added to them. Every structure has that same count, which stay whole on the slab but are arranged anew, and its energy is taken against the layer alone, as its own search arranged it, which needn't be the lowest way. What is added can squeeze the spectators into the rest of a small cell, which can cost more than on a wide face at this coverage. Only a metal atom that is added, bare or in a complex, may bond to spectators, and not if one of its ligands is their like. Any other bond to one counts as another species, and so as another step. Whether such a layer would form, or last at a process's temperature, isn't tested here. Each reactant and product is at its lowest found, in a cell of its own with the whole layer. But Si2H6* was sought by landing the free molecule, so a lower form may lie behind a barrier. A path may pass through such a form, and the values still count from the given one.", "the_layer_alone_in_rev-vdW-DF2": {"copies_by_their_bonds": {"O to 3 Ru": 8, "O to 2 Ru": 4}}, "search": "The learned potential PET-MAD began 18 scans and 40 guesses with the bonds half made, tried tops in 48 further arrangements of the spectators, and refined the lowest. DFT tried 3 of its lowest paths, and a lower one may exist. Moves between sites, of the spectators too, are taken to be faster than the step.", "known_errors": ["Against 15 barriers of small molecules on Ru, Rh, Ir and NiAl, derived from measurements (three are those of functionals that match molecular beams, one of them RPBE), the mean absolute error was 0.41 eV (46% of the mean size) in rev-vdW-DF2, 0.50 (55%) in r²SCAN+rVV10, 0.35 (39%) in optB88-vdW and 0.16 (18%) in RPBE. On average rev-vdW-DF2 put the 7 from the gas 0.56 eV (77%) too low, the 5 splittings on the surface 0.29 eV (31%) too low and the 3 recombinations 0.28 eV (22%) too high. In rev-vdW-DF2, 29 differences between them of over 0.2 eV (0.87 on average) were 58% off, and 86% had the right sign. So rev-vdW-DF2 missed our pass mark (0.2 eV and 25%, with differences under 50% off and 85% right in sign). RPBE met it. Trends between faces are barely tested. No measured case had a halogen, a precursor or a large ligand, or was on Mo or a silicide.", "That check is of clean faces. Among spectators only two values were checked, water's binding among O on Ru and CO's barrier to burning among O on Rh (with 0.44 of a layer, against the measured 0.5), and the mean absolute error was 0.18 eV (20% of the mean size) in rev-vdW-DF2, 0.33 (37%) in r²SCAN+rVV10, 0.18 (21%) in optB88-vdW and 0.27 (30%) in RPBE. These are too few for a pass.", "A lower arrangement may exist. A fragment that is no step's reactant has seldom had such a start.", "Of 161 random states and tops on covered faces, a search twice as long from another seed found one lower by over 0.1 eV for 29 (18%), by 1.12 eV at most, and only a higher one for 25. It found one for 1 of the 2 that had none.", "In 14 random cases with no spin in the narrower cells, VASP's r²SCAN+rVV10 gave the saddles' heights over their two ends within 0.008 eV of this program's on average (1.0% of their mean size), and 0.04 eV at worst."], "outcome": "The top is a saddle that was converged on DFT's forces, with a negative curvature along its mode. DFT relaxations from its two sides gave the structures before and after it. Those could stop at 0.05 eV/Å, so either may be a shelf and no true minimum.", "top_above_the_reactants_eV": {"covered": {"rev-vdW-DF2": 0.06, "r²SCAN+rVV10": 0.11, "optB88-vdW": 0.05, "RPBE": -0.12, "range": "0.23 eV, of values near zero (0.06 eV without RPBE)"}}, "top_above_the_free_molecule_eV": {"covered": {"rev-vdW-DF2": -1.09, "r²SCAN+rVV10": -1.29, "optB88-vdW": -1.06, "RPBE": -0.09, "range": "1.20 eV, 136% of their mean size (0.23 eV without RPBE)", "signs": "agree"}}, "top_above_the_products_eV": {"covered": {"rev-vdW-DF2": 1.29, "r²SCAN+rVV10": 1.52, "optB88-vdW": 0.99, "RPBE": 0.63, "range": "0.89 eV, 80% of their mean size (0.53 eV without RPBE)"}}, "reaction_energy_eV": {"covered": {"rev-vdW-DF2": -1.23, "r²SCAN+rVV10": -1.41, "optB88-vdW": -0.94, "RPBE": -0.75, "range": "0.66 eV, 61% of their mean size (0.47 eV without RPBE)", "signs": "agree"}}, "entrance": "PET-MAD pressed the molecule through the layer onto the slab and lifted it off in several ways, and DFT relaxed only the highest point of the lowest one or two, with the height of its centre held and springs that keep its bonds from stretching far, which can raise it. A point whose layer then moved by over 0.8 Å is passed over, so the easiest way in may be lower. It lay 3.5 Å from the slab, and at -0.26 eV against the free molecule in rev-vdW-DF2. So no clear barrier over the gas was seen, but the potential may hide one further in.", "rates": {"about": "By transition-state theory, at kT/h over the highest in free energy of the top and the two sides, with no tunnelling, diffusion or count of equivalent paths. Where two fragments meet, a constant is per site, and is to be multiplied by both coverages. The adsorbate's atoms vibrate harmonically on a rigid slab, with imaginary modes and those under 50 cm⁻¹ raised to that, which understates the entropy of what is loosely bound. They leave out the layer's own vibrations and the entropy of its arrangements.", "°C": [200, 300, 400], "forward": {"rev-vdW-DF2_zero_point_change_to_the_top_eV": -0.03, "rev-vdW-DF2_prefactor_over_the_top_at_300_°C_per_s": "1.2e+13", "log10_rate_constant_per_s": {"rev-vdW-DF2": [12.8, 12.9, 13.0], "r²SCAN+rVV10": [12.2, 12.4, 12.6], "optB88-vdW": [12.9, 13.0, 13.0], "RPBE": [13.0, 13.1, 13.1], "range": [0.8, 0.7, 0.5], "range_without_RPBE": [0.7, 0.6, 0.4]}}, "backward": {"rev-vdW-DF2_zero_point_change_to_the_top_eV": 0.02, "rev-vdW-DF2_prefactor_over_the_top_at_300_°C_per_s": "4.2e+14", "log10_rate_constant_per_s": {"rev-vdW-DF2": [0.6, 3.1, 4.9], "r²SCAN+rVV10": [-1.8, 1.1, 3.2], "optB88-vdW": [3.8, 5.8, 7.2], "RPBE": [5.9, 7.6, 8.7], "range": [7.7, 6.5, 5.5], "range_without_RPBE": [5.6, 4.7, 4.0]}}, "from_the_gas": {"about": "Of an ideal gas that is trapped at every collision, and then either leaves or takes this step, on 15 sites a nm². It assumes a free way to where the path begins, which may be a ready hole in the layer, so the real chance may be orders of magnitude lower.", "collisions_per_site_and_s_at_10_Pa": [10000.0, 9300.0, 8600.0], "log10_chance_per_collision_if_the_way_in_is_free": {"rev-vdW-DF2": [0.0, 0.0, 0.0], "r²SCAN+rVV10": [0.0, 0.0, 0.0], "optB88-vdW": [0.0, 0.0, 0.0], "RPBE": [-4.4, -4.2, -4.0], "range": [4.4, 4.2, 4.0], "range_without_RPBE": [0.0, 0.0, 0.0]}}}, "in_rev-vdW-DF2": {"apart": {"Si2H6*": "Si to 1 Ru (×2); H to 1 Ru (×2)", "H*": "H to 3 Ru", "SiH3SiH2*": "Si to 3 Ru (×2); H to 1 Ru (×3)"}, "along_the_path": {"before": {"eV_against_the_top_on_the_structures_mesh": -0.04, "parting_Si1–H4_Å": 1.71, "bonded": "Si to 2 Ru; H to 1 Ru (×2)"}, "top": {"eV_against_the_top_on_the_structures_mesh": 0.0, "parting_Si1–H4_Å": 2.32, "bonded": "Si to 2 Ru; H to 1 Ru (×2)"}, "after": {"eV_against_the_top_on_the_structures_mesh": -0.02, "parting_Si1–H4_Å": 2.68, "bonded": "Si to 2 Ru; H to 1 Ru; H to 2 Ru"}}, "at_the_top": {"bonds_to_the_slab_Å": {"Si1–Ru(s)": [2.42, 2.7], "H2–Ru(s)": [1.79], "H4–Ru(s)": [1.65]}, "own_bonds_Å": {"Si1–H2": 1.66, "Si1–H3": 1.49, "Si1–Si5": 2.36, "Si5–H6": 1.49, "Si5–H7": 1.49, "Si5–H8": 1.49}, "bader_charge_e": 0.4, "bader_charges_e": {"Si1": 1.3, "H2": -0.47, "H3": -0.6, "H4": -0.09, "Si5": 2.14, "H6": -0.62, "H7": -0.64, "H8": -0.62}, "work_function_eV": {"the_layer_alone": 6.38, "with_it": 5.91}, "wavenumbers_cm-1": "232i 56 62 91 119 163 278 423 461 499 528 637 648 734 840 909 914 1277 1341 1800 2148 2155 2175 2185", "to_the_nearest_spectators_Å": ["H4–O(l) 2.08", "H4–O(l) 2.38", "Si1–O(l) 2.62"], "structure_Å": "Si1 0.00 0.00 1.85; H2 -0.17 1.58 1.39; H3 -1.40 -0.35 2.22; H4 0.14 -2.05 0.76; Si5 1.50 0.18 3.66; H6 2.43 -0.99 3.63; H7 0.69 0.15 4.92; H8 2.25 1.46 3.56; Ru(s) 1.12 -1.00 -0.05; Ru(s) 0.82 1.68 -0.10; O(l) -1.63 -2.68 -0.12; O(l) 2.51 -2.24 0.72; O(l) 2.30 0.50 0.69"}}, "notes": ["Where a top lies below the reactants or the products, the barrier is only the rise to the higher of those."], "doubts": ["Some of these results are doubtful; see the notes after them."], "notes_on_the_results": {"doubts": ["On PET-MAD 20 of 56 starts of Si2H6* broke up, so it may split where it reaches the slab, as most of those starts put it in a ready hole in the layer. Its state is only the lowest that stayed whole.", "In rev-vdW-DF2 1 of 6 starts of SiH3SiH2* didn't stay as they were. The lowest of those became SiH3* + SiH2*, 0.31 eV above the given state, which may be short-lived.", "In rev-vdW-DF2 1 of 2 starts of SiH3SiH2* on the clean face didn't stay as they were. The lowest of those became SiH2SiH* + 2 H*, 0.71 eV below the given state, which may be short-lived.", "In rev-vdW-DF2 the minimum just after the top is shallow, and lies about 1.27 eV above the products' own states. The way on from there wasn't followed, so the barrier may be too low."]}, "run_times": ["a search for a fragment's layers with the learned potential PET-MAD (112 atoms): 3,385 s on 16 vCPUs (AMD EPYC).", "anneals by molecular dynamics, and relaxations with a learned potential, and not DFT (92 atoms): 122 s on one shared H100.", "relaxations with a learned potential, and not DFT (92 atoms): 2 s on one shared H100.", "rev-vdW-DF2 relaxation of a slab in our DFT code, 5 runs (92 atoms): 61 to 129 s each on 16 vCPUs (AMD EPYC, Intel Xeon).", "rev-vdW-DF2 single point on a slab in our DFT code, with a search for lower electronic states, 4 runs (92 to 100 atoms): 26 to 1,312 s each on 16 vCPUs (AMD EPYC, Intel Xeon).", "a search for a fragment's poses with the learned potential PET-MAD (88 atoms): 256 s on 16 vCPUs (Intel Xeon).", "a search for a fragment's poses among spectators with the learned potential PET-MAD (100 atoms): 765 s on 16 vCPUs (AMD EPYC).", "a search for a step's saddles with the learned potential PET-MAD (100 atoms): 1,304 s on 16 vCPUs (Intel Xeon).", "rev-vdW-DF2 search for a saddle and its ends in our DFT code, with the learned potential PET-MAD choosing the steps (100 atoms): 1,370 s on 16 vCPUs (Intel Xeon).", "r²SCAN+rVV10 single point on a slab in our DFT code, with a search for lower electronic states, 2 runs (92 to 100 atoms): 371 to 1,009 s each on 16 vCPUs (AMD EPYC, Intel Xeon).", "optB88-vdW single point on a slab in our DFT code, with a search for lower electronic states, 2 runs (92 to 100 atoms): 120 to 192 s each on 16 vCPUs (Intel Xeon).", "RPBE single point on a slab in our DFT code, with a search for lower electronic states, 2 runs (92 to 100 atoms): 131 to 191 s each on 16 vCPUs (Intel Xeon).", "rev-vdW-DF2 force constants of an adsorbate by finite differences in our DFT code, 2 runs (100 atoms): 730 to 977 s each on 16 vCPUs (AMD EPYC, Intel Xeon)."]}